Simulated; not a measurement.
{"formula": "Hf4InGeC2", "space_group": "P-6m2", "property": "orbital make-up of the electronic states", "method": {"name": "r²SCAN, with Löwdin's projections of the states", "program": "our DFT code", "known_error": "In our tests on 61 crystals, our DFT code and VASP agreed within 0.05 eV on a centre and 1 point on a share nine times in ten, but another choice of orbitals often changes a share by 10 to 60% of itself, and typically moves a centre by 0.1 eV, or by 0.3 for an early metal's d and 0.7 for a metal's p."}, "notes": ["Our DFT code projects the states on free atoms' orbitals, made orthogonal by Löwdin's method, and our own script averages over energy, so counts and shares are approximate.", "A shell's centre is the mean energy of the middle 80% of its filled states, over all its element's atoms, and its marks are the means around their 10% and 90% points. Its count includes its share of the bonds, so a formally empty shell has one too.", "Energies are from the Fermi level, and states are counted down to −17 eV. A shell may have gaps between its marks, so its centre is a mean and needn't be a level. Weight in a distant band can pull a mark far out, and the centre too.", "Densities of states are of both spins, and are converged to about 5%, except beside narrow peaks and in dips. Those at the Fermi level are averaged over about 0.1 eV, so beside a steep edge they take in its tail.", "The rest of the states lies in shells that aren't named, such as most elements' outer s, or in no orbital, as between the atoms. Most metals' empty p shells aren't projected on, so their neighbours' counts and shares take in part of that weight.", "These states are calculated without spin–orbit coupling, which would split Hf 5d and In 5p."], "structure": {"cell": {"a": 3.307, "c": 14.121}, "sites": [["Hf", "2g", 0, 0, 0.3494], ["Hf", "2h", "1/3", "2/3", 0.1752], ["In", "1a", 0, 0, 0], ["Ge", "1d", "1/3", "2/3", 0.5], ["C", "2i", "2/3", "1/3", 0.2614]], "relaxed_in": "r²SCAN", "starting_structure": "a calculated one from the Open Quantum Materials Database"}, "values": {"filled_shells": {"Hf 5d": {"electrons_per_atom": 2.9, "centre_eV": null, "lower_mark_eV": null, "upper_mark_eV": -0.7}, "In 5s": {"electrons_per_atom": 1.1, "centre_eV": -5.54, "lower_mark_eV": -8.2, "upper_mark_eV": -2.4}, "In 5p": {"electrons_per_atom": 2.2, "centre_eV": -2.68, "lower_mark_eV": -6.8, "upper_mark_eV": -0.9}, "Ge 4s": {"electrons_per_atom": 1.4, "centre_eV": -8.8, "lower_mark_eV": -10.5, "upper_mark_eV": -5.1}, "Ge 4p": {"electrons_per_atom": 2.8, "centre_eV": -3.0, "lower_mark_eV": -6.4, "upper_mark_eV": -1.3}, "C 2p": {"electrons_per_atom": 3.3, "centre_eV": -3.76, "lower_mark_eV": -5.4, "upper_mark_eV": -2.6}}, "states_at_the_fermi_level_per_eV_per_atom": 0.34, "mean_states_per_eV_per_atom_in_ranges_from_the_fermi_level": {"−1.5 to 0 eV": 0.37, "−0.3 to 0 eV": 0.3, "0 to 0.3 eV": 0.36, "0 to 1.5 eV": 0.37}, "shares_at_the_fermi_level_percent": {"Hf 5d": 71, "Ge 4p": 12, "In 5p": 6, "C 2p": 4, "Ge 4s": 1, "In 5s": 1, "the rest": 5}, "states_at_the_fermi_level_per_eV_per_atom_of_its_element": {"Hf 5d": 0.49, "In 5s": 0.023, "In 5p": 0.16, "Ge 4s": 0.029, "Ge 4p": 0.34, "C 2p": 0.057}}, "ground_state": {"method": "r²SCAN", "program": "our DFT code", "energy_above_hull_meV_per_atom": 32, "magnetic_order": "none"}, "notes_on_the_results": {"notes": ["Part of Hf 5d lies far down, among the s bands, which pull its lower mark down to −8.6 eV, and can pull its centre too, which comes out at −3.09 eV, so neither is given as a value.", "Within 1.5 eV of the Fermi level the density of states, per eV and atom and averaged over about 0.1 eV, is highest (0.63) at −1.30 eV. It stays above half of that from −2.03 to −0.63 eV, which reaches beyond those 1.5 eV. Within 1.5 eV of the Fermi level it is lowest (0.25) at +0.50 eV."]}, "run_times": {"this_property": ["Our DFT code, r²SCAN single point with density of states (8 atoms, 432 k-points, 2,645-point k-mesh for the density of states): 76 s on 4 vCPUs (AMD EPYC)."]}}